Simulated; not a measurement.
{"formula": "HfNi5P", "space_group": "P4/mmm", "property": "Bader charges", "method": {"name": "r²SCAN, with Bader's analysis of the density", "program": "our DFT code", "known_error": "In our tests on over 100 crystals, our DFT code's and VASP's mean charges of an element differed by 0.01 e in the median, and by about 0.3 e at most, in perchlorates, where our DFT code's match a calculation with all the electrons."}, "notes": ["Sites are numbered by element in the order of the structure's list, and are given only where an element's atoms differ by 0.05 e or more.", "A Bader charge is not an oxidation state: in a salt it's usually smaller, and in an alloy it also counts how the atoms share the space.", "Our own script averages the atoms' charges, and gives any maximum of the density on a bond between two like atoms of a non-metal or metalloid to those atoms.", "Electrons between the atoms, as in an electride, count as an atom's unless the density has a maximum there.", "The values leave out spin–orbit coupling."], "values": {"mean_charges_e": {"Hf": 1.62, "Ni": -0.24, "P": -0.39}, "charges_of_unlike_sites_e": {"Ni1": -0.52, "Ni2": -0.18}, "mean_basin_volumes_Å3": {"Hf": 12.0, "Ni": 12.1, "P": 13.0}}, "structure": {"cell": {"a": 3.664, "c": 6.384}, "sites": [["Hf", "1a", 0, 0, 0], ["Ni", "1c", 0.5, 0.5, 0], ["Ni", "4i", 0, 0.5, 0.2974], ["P", "1d", 0.5, 0.5, 0.5]], "relaxed_in": "r²SCAN", "starting_structure": "a calculated one from the Alexandria database"}, "ground_state": {"method": "r²SCAN", "program": "our DFT code", "energy_above_hull_meV_per_atom": 46, "magnetic_order": "none"}, "run_times": {"this_property": ["Our DFT code, r²SCAN single point with Bader charges (7 atoms, 980 k-points): 27 s on 4 vCPUs (AMD EPYC)."]}}